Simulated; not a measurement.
{"material": "amorphous SiO₂/largely crystalline HfO₂ with an oxide layer of 75% Pb and 25% Sm", "family": "dipole layers between amorphous silica and largely crystalline hafnia", "design": {"dopant": "Pb", "codopant": "Sm", "share": 25}, "added_cations_1e14_per_cm2": {"Pb": 5.44, "Sm": 1.81}, "method": "Learned potentials made this structure. NEP89 quenched the two films, and PET-MAD relaxed them, and then, with every mass set to 25 u, melted the middle of the stack at 5000 K, held it at 3200 K for 4.5 ps, cooled it to 1400 K in 9 ps and then to 100 K, and relaxed it. r²SCAN in our DFT code at 500 eV (PAW, Γ point, dipole correction) then relaxed it for up to 12 steps, towards 0.12 eV/Å. Atoms tagged 0 stayed where the potentials put them, and those tagged 2 moved as one body. The undoped stacks' and crystalline oxides' values were calculated beforehand in our DFT code, with the same PAW files. A threshold shift is the vacuum step of a blank, which is the same stack with a layer of HfO₂, less this stack's. The learned potential is poor for open 4f shells, so it melted Y in place of Sm, and only the DFT relaxation tells the two apart. There Sm is trivalent, with its 4f electrons held in the core, so their levels are left out of the gap.", "check_against_measurements": "This method missed its check: for six elements, differences between mean shifts were 0.32 V off, where 0.25 was allowed and predicting no change gives 0.44. That supports a large change's direction, and not its size. The other quantities are unchecked. No measured shift was compared for Pb. No measured shift was compared for Sm.", "limits": "There is no silicon channel, gate metal or fixed charge, and the layer was put at the interface by hand. The potentials have no explicit long-range electrostatics. PET-MAD's energies favour large dipoles more than r²SCAN's do, so it probably exaggerates differences between layers. The slab's free faces can set its gap. The melt's height is fixed by an assumed volume for each oxide, which the added thickness mostly repeats.", "note": "This is one small glass. Its step scatters from glass to glass by 0.6 to 1.2 V, depending on the layer, so only the mean of many is a prediction. A state's shares are as our DFT code divides it among the atoms, and another division would give other shares.", "caution": "Some of these results are doubtful; see the notes after them.", "zero_of_the_shifts": "The blank only adds HfO₂ to HfO₂, which should shift nothing, yet its vacuum step lies 0.26 ± 0.05 V from that of the stack with no layer, for an unknown cause. So the zero of these shifts is unsure by about that much, and those from the blank were mostly more negative than the measured ones.", "threshold_shift_of_all_cells_V": {"mean": -0.701, "standard_error": 0.072, "cells": 126, "mean_from_the_stack_with_no_layer": -0.436}, "r2SCAN": {"vacuum_step_hafnia_less_silica_eV": -0.661, "slab_gap_eV": 3.413, "highest_filled_state_shares": {"O": 0.89, "Si": 0.0, "Hf": 0.04, "Pb": 0.06, "Sm": 0.0}, "lowest_empty_state_shares": {"O": 0.39, "Si": 0.02, "Hf": 0.01, "Pb": 0.52, "Sm": 0.06}, "threshold_shift_V": -0.91, "largest_force_left_eV_per_angstrom": 0.08, "dopants": {"Pb": {"effective_coordination_number": 3.82, "oxygen_bond_angstrom": 2.391, "share_of_its_oxygens_on_Si": 0.43, "share_of_its_oxygens_on_Hf": 0.65}, "Sm": {"effective_coordination_number": 4.23, "oxygen_bond_angstrom": 2.259, "share_of_its_oxygens_on_Si": 0.5, "share_of_its_oxygens_on_Hf": 0.38}}, "Si_O_Si_bridges": 41, "oxygens_on_one_Si": 14, "O_O_bonds": 0}, "structure_from_the_learned_potentials": {"cell_angstrom": [10.5, 10.5, 29.0], "elements": "O Si Si O O Si Si O O Si O O O O O O Si Si O O O O O Si O O O O O Si O O Si Si Si O O O O O Si O Si O O Si O Si O O O O O O Si Si Si O Si O Si O O O O O Si Si Si O O O O O O O Hf O O Hf Hf O Hf O Hf O O Hf O O O Hf O O Hf O Hf O O Hf O O O O Hf O O O Hf Hf O O O Hf O Hf O Hf O O O Hf O Hf O Hf O O O Hf O O Hf O O Hf O Hf O O O Hf O O Pb Pb Pb Pb O O Pb O O Sm Sm Pb O O O O O", "tags": "01110110100100100000110011110000010110001101001101000110001101001101100012212112121121211212222111121122221221122221211121122112121112212211212211111111111111111", "positions_angstrom": [[3.617, 1.126, 7.166], [4.229, 0.338, 15.686], [6.522, 1.75, 10.794], [7.524, 0.896, 9.813], [2.63, 7.328, 5.339], [7.218, 5.992, 11.498], [3.473, 1.177, 11.101], [6.095, 4.151, 5.576], [7.953, 7.336, 12.046], [1.507, 3.139, 5.962], [9.418, 0.23, 5.793], [2.047, 8.256, 9.832], [2.141, 4.634, 5.723], [0.182, 6.115, 5.785], [6.07, 3.055, 9.969], [10.441, 2.784, 5.63], [6.279, 2.517, 5.767], [1.749, 6.162, 6.115], [7.219, 9.412, 6.645], [8.988, 1.961, 7.716], [3.682, 0.819, 14.207], [4.261, 1.738, 16.562], [2.459, 2.173, 5.065], [8.832, 9.543, 6.746], [4.348, 3.364, 13.793], [4.468, 8.408, 10.831], [10.26, 6.853, 10.898], [2.331, 8.015, 12.497], [9.32, 8.074, 6.35], [2.61, 7.685, 8.435], [4.846, 8.746, 6.106], [6.202, 2.205, 7.366], [6.778, 5.261, 6.567], [9.573, 7.639, 12.167], [9.443, 6.507, 6.721], [10.035, 1.274, 10.208], [5.08, 1.011, 11.167], [1.699, 2.822, 7.557], [9.465, 6.393, 8.353], [7.808, 2.2, 5.315], [2.669, 8.31, 16.39], [5.993, 6.366, 10.506], [3.26, 8.761, 5.883], [0.13, 4.433, 9.827], [5.09, 1.649, 5.05], [9.194, 1.832, 6.091], [2.915, 1.657, 9.674], [2.9, 8.627, 11.173], [9.324, 9.931, 8.244], [7.196, 3.491, 18.315], [3.969, 6.852, 8.749], [2.619, 8.9, 7.36], [6.53, 4.688, 8.067], [2.693, 10.258, 11.369], [3.107, 2.307, 13.856], [3.077, 2.262, 8.193], [6.088, 8.315, 7.012], [6.265, 6.781, 6.522], [9.746, 5.759, 9.809], [3.073, 9.886, 16.339], [3.602, 1.123, 5.535], [2.675, 2.078, 12.227], [8.343, 5.433, 6.222], [1.749, 6.509, 7.723], [7.198, 2.322, 12.132], [10.158, 7.123, 13.591], [5.746, 3.326, 8.444], [8.988, 0.888, 8.996], [5.151, 7.46, 9.7], [5.972, 8.356, 8.645], [3.092, 10.142, 5.032], [4.138, 3.494, 8.293], [5.627, 10.089, 15.54], [0.319, 7.802, 21.944], [0.368, 9.554, 23.899], [9.501, 0.115, 19.555], [1.733, 9.552, 22.424], [7.037, 1.85, 14.748], [6.551, 0.808, 18.155], [6.982, 2.545, 22.442], [8.19, 5.01, 17.339], [5.571, 0.8, 21.954], [6.313, 3.479, 13.852], [4.388, 6.469, 19.636], [9.574, 4.296, 23.534], [3.808, 7.36, 15.77], [8.426, 9.55, 23.964], [5.929, 4.337, 19.694], [4.334, 3.784, 18.693], [8.094, 4.295, 22.156], [6.528, 4.167, 15.735], [6.982, 6.046, 22.442], [3.169, 9.55, 23.958], [8.428, 6.049, 23.964], [1.733, 2.551, 22.421], [6.899, 8.426, 17.857], [6.037, 7.662, 19.52], [4.501, 9.114, 19.606], [6.795, 5.067, 12.724], [6.985, 9.547, 22.438], [6.327, 5.855, 17.965], [6.962, 9.524, 20.24], [5.612, 2.545, 23.915], [5.567, 4.295, 21.956], [1.732, 6.052, 22.424], [2.848, 7.802, 22.14], [9.801, 9.211, 11.988], [8.097, 7.797, 22.151], [9.572, 7.798, 23.534], [0.793, 4.462, 19.555], [7.028, 6.065, 20.373], [5.568, 7.791, 21.955], [8.427, 2.545, 23.968], [9.574, 0.799, 23.533], [5.613, 6.044, 23.915], [9.769, 7.964, 15.71], [0.317, 4.301, 21.943], [7.25, 2.178, 16.743], [1.844, 2.708, 14.738], [9.0, 3.372, 16.423], [0.369, 2.551, 23.9], [5.468, 0.61, 19.85], [1.337, 2.592, 20.245], [4.315, 4.299, 23.536], [5.612, 9.548, 23.905], [2.951, 7.841, 19.728], [8.831, 6.327, 16.037], [2.851, 0.8, 22.138], [8.754, 0.821, 16.79], [4.316, 7.798, 23.536], [3.606, 1.166, 19.419], [1.722, 4.017, 17.924], [0.829, 0.669, 19.695], [2.846, 4.304, 22.14], [0.368, 6.049, 23.901], [8.205, 9.986, 18.192], [0.322, 0.805, 21.942], [4.317, 0.798, 23.535], [6.344, 2.46, 20.4], [1.332, 8.061, 15.461], [8.099, 0.798, 22.148], [3.007, 2.38, 18.022], [3.17, 2.551, 23.951], [3.17, 6.052, 23.955], [9.726, 3.322, 11.444], [9.76, 7.546, 19.84], [6.285, 7.974, 15.66], [7.819, 0.073, 13.541], [1.208, 1.278, 17.785], [8.323, 5.201, 10.543], [1.872, 6.436, 13.878], [9.594, 5.207, 18.834], [10.03, 1.017, 13.849], [0.507, 0.353, 12.096], [0.043, 1.924, 15.868], [4.534, 5.155, 16.718], [8.33, 9.069, 15.087], [9.692, 8.662, 17.586], [1.661, 9.44, 20.295], [1.552, 6.201, 20.238], [2.283, 7.889, 17.902]]}, "structure_after_r2SCAN": {"cell_angstrom": [10.5, 10.5, 29.0], "elements": "O Si Si O O Si Si O O Si O O O O O O Si Si O O O O O Si O O O O O Si O O Si Si Si O O O O O Si O Si O O Si O Si O O O O O O Si Si Si O Si O Si O O O O O Si Si Si O O O O O O O Hf O O Hf Hf O Hf O Hf O O Hf O O O Hf O O Hf O Hf O O Hf O O O O Hf O O O Hf Hf O O O Hf O Hf O Hf O O O Hf O Hf O Hf O O O Hf O O Hf O O Hf O Hf O O O Hf O O Pb Pb Pb Pb O O Pb O O Sm Sm Pb O O O O O", "tags": "01110110100100100000110011110000010110001101001101000110001101001101100012212112121121211212222111121122221221122221211121122112121112212211212211111111111111111", "positions_angstrom": [[3.617, 1.126, 7.166], [4.324, -0.16, 15.396], [6.616, 1.711, 10.738], [7.546, 0.846, 9.724], [2.63, 7.328, 5.339], [7.195, 5.717, 11.373], [3.572, 1.169, 11.042], [6.095, 4.151, 5.576], [7.931, 7.021, 11.997], [1.507, 3.139, 5.962], [9.418, 0.23, 5.793], [2.074, 8.224, 9.848], [2.141, 4.634, 5.723], [0.182, 6.115, 5.785], [6.123, 3.031, 9.956], [10.441, 2.784, 5.63], [6.279, 2.517, 5.767], [1.749, 6.162, 6.115], [7.219, 9.412, 6.645], [8.988, 1.961, 7.716], [3.681, 0.465, 14.007], [4.384, 1.163, 16.376], [2.459, 2.173, 5.065], [8.832, 9.543, 6.746], [4.486, 3.037, 13.827], [4.51, 8.184, 10.932], [10.296, 6.572, 10.845], [2.171, 8.228, 12.478], [9.32, 8.074, 6.35], [2.61, 7.685, 8.435], [4.846, 8.746, 6.106], [6.202, 2.205, 7.366], [6.778, 5.261, 6.567], [9.534, 7.363, 12.055], [9.443, 6.507, 6.721], [10.083, 1.169, 10.187], [5.175, 0.993, 11.115], [1.699, 2.822, 7.557], [9.465, 6.393, 8.353], [7.808, 2.2, 5.315], [2.808, 7.747, 16.06], [6.03, 6.212, 10.359], [3.26, 8.761, 5.883], [0.109, 4.229, 9.629], [5.09, 1.649, 5.05], [9.194, 1.832, 6.091], [2.937, 1.678, 9.665], [2.971, 8.602, 11.16], [9.324, 9.931, 8.244], [7.206, 2.972, 18.111], [3.969, 6.852, 8.749], [2.619, 8.9, 7.36], [6.53, 4.688, 8.067], [2.889, 10.219, 11.2], [3.217, 2.026, 13.807], [3.077, 2.262, 8.193], [6.088, 8.315, 7.012], [6.265, 6.781, 6.522], [9.728, 5.552, 9.712], [3.242, 9.31, 16.057], [3.602, 1.123, 5.535], [2.785, 2.019, 12.186], [8.343, 5.433, 6.222], [1.749, 6.509, 7.723], [7.391, 2.171, 12.059], [10.188, 6.862, 13.444], [5.746, 3.326, 8.444], [9.019, 0.872, 8.978], [5.189, 7.38, 9.681], [5.972, 8.356, 8.645], [3.092, 10.142, 5.032], [4.138, 3.494, 8.293], [5.706, 9.593, 15.113], [0.474, 7.118, 21.704], [0.522, 8.869, 23.659], [9.612, -0.43, 19.338], [1.888, 8.868, 22.184], [7.001, 1.473, 14.622], [6.621, 0.191, 17.93], [7.137, 1.861, 22.202], [8.188, 4.522, 17.146], [5.726, 0.116, 21.714], [6.426, 3.191, 13.762], [4.519, 5.776, 19.55], [9.729, 3.612, 23.294], [3.777, 6.828, 15.149], [8.581, 8.865, 23.724], [5.945, 3.728, 19.514], [4.354, 3.212, 18.452], [8.248, 3.611, 21.916], [6.629, 3.888, 15.596], [7.137, 5.362, 22.202], [3.324, 8.866, 23.718], [8.583, 5.365, 23.724], [1.888, 1.867, 22.181], [6.98, 7.868, 17.612], [6.167, 7.013, 19.296], [4.628, 8.439, 19.413], [6.676, 4.798, 12.56], [7.14, 8.863, 22.198], [6.326, 5.366, 17.788], [7.126, 8.865, 19.995], [5.767, 1.861, 23.674], [5.722, 3.611, 21.716], [1.887, 5.368, 22.184], [3.003, 7.118, 21.9], [9.631, 8.936, 11.815], [8.252, 7.113, 21.91], [9.727, 7.114, 23.294], [0.847, 3.796, 19.34], [7.172, 5.393, 20.133], [5.723, 7.107, 21.715], [8.582, 1.861, 23.727], [9.729, 0.114, 23.293], [5.768, 5.36, 23.675], [9.808, 7.461, 15.51], [0.472, 3.616, 21.702], [7.321, 1.622, 16.599], [1.996, 2.429, 14.724], [8.993, 2.898, 16.261], [0.524, 1.867, 23.66], [5.583, -0.048, 19.632], [1.493, 1.925, 20.002], [4.47, 3.615, 23.296], [5.767, 8.864, 23.665], [3.094, 7.151, 19.483], [8.866, 5.829, 15.837], [3.006, 0.115, 21.898], [8.832, 0.32, 16.648], [4.47, 7.114, 23.296], [3.743, 0.512, 19.207], [1.656, 3.265, 17.666], [0.963, -0.007, 19.488], [3.002, 3.62, 21.9], [0.523, 5.365, 23.66], [8.313, 9.41, 17.993], [0.476, 0.121, 21.702], [4.472, 0.114, 23.294], [6.421, 1.816, 20.16], [1.358, 7.582, 15.318], [8.254, 0.114, 21.907], [3.106, 1.74, 17.845], [3.325, 1.866, 23.711], [3.325, 5.368, 23.715], [9.956, 3.138, 11.394], [9.87, 6.892, 19.603], [6.396, 7.46, 15.406], [7.792, -0.317, 13.429], [1.378, 0.554, 17.597], [8.325, 4.966, 10.435], [2.029, 6.257, 13.51], [9.678, 4.62, 18.629], [10.092, 0.641, 13.791], [0.601, -0.079, 12.064], [0.19, 1.541, 15.828], [4.538, 4.665, 16.528], [8.369, 8.626, 14.948], [9.8, 8.091, 17.418], [1.781, 8.727, 20.03], [1.686, 5.513, 19.961], [2.695, 7.166, 17.564]]}, "notes_on_the_results": {"known_limit": "Where our DFT code holds a lanthanide's 4f shell in the core, it uses pslibrary's PAW files with an added f projector. That projector was set by agreement with VASP, so a repeat in VASP isn't wholly independent. "}, "run_times": ["melt and quench of 2 cells with the learned potential PET-MAD, 64 runs (161 atoms): 2,015 to 6,331 s each on 4 vCPUs (AMD EPYC, Intel Xeon).", "r²SCAN relaxation in our DFT code, 127 runs (161 atoms): 126 to 974 s each on 16 vCPUs (AMD EPYC, Intel Xeon).", "HSE06 single point in our DFT code, 4 runs (161 atoms): 677 to 1,255 s each on 16 vCPUs (AMD EPYC, Intel Xeon)."]}